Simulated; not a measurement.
{"formula": "YZrCo2", "space_group": "Amm2", "property": "altermagnetism and spin splitting", "method": {"name": "r²SCAN", "program": "dft", "known_error": "Its classing of a given order agreed with a second analysis for all 137 antiferromagnets in our tests, so it is as sure as the calculated order and structure."}, "notes": ["The remaining notes are on the crystal's structure and ground state.", "r²SCAN puts the magnetic metals Cr, Fe and Co too low in energy beside many of their compounds, so one that has been made can seem unstable, most of all where that element is among its competing phases.", "r²SCAN can give a metal moments that are too large, or that the real one lacks, and can choose the wrong order."], "caution": "The crystal's structure or ground state is in some doubt; see the notes after the results.", "structure": {"cell": {"a": 3.663, "b": 3.727, "c": 10.966}, "sites": [["Y", "2a", 0, 0, 0], ["Zr", "2b", 0.5, 0, 0.2823], ["Co", "2a", 0, 0, 0.727], ["Co", "2b", 0.5, 0, 0.5978]], "relaxed_in": "r²SCAN", "starting_structure": "a calculated one from the Alexandria database"}, "values": {"is_altermagnet": false, "largest_spin_moment_within_a_sphere_μB": 1.24}, "ground_state": {"method": "r²SCAN", "program": "dft", "energy_above_hull_meV_per_atom": 153, "magnetic_order": "antiferromagnetic"}, "notes_on_the_results": {"notes": ["In the calculated order, spins are parallel out to 3.66 Å, and opposed in all of the Co1–Co1 pairs at 3.73 Å and in all of the Co2–Co2 pairs at 3.73 Å. An element's sites are numbered as they come in the structure. The real crystal's pattern can be another.", "It isn't an altermagnet, since a translation takes one spin's atoms to the other's, which makes the two spins' bands the same at every k-point. None of the orders that were searched is one.", "The remaining notes are on the crystal's structure and ground state.", "Another structure of this formula, one built by analogy with a form of TmZrCo₂, in space group Fm-3m, lies 106 meV per atom below the crystal.", "In its magnetic order, a distortion strains the crystal by up to 0.4%, which is averaged out in the structure that is given."]}}